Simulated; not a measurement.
{"formula": "ZnPd2PtO6", "space_group": "Cmmm", "property": "electronic permittivity and Born charges", "method": {"name": "HSE06 perturbation theory, with the ions held, on the structure from r²SCAN", "program": "dft", "known_error": "In our tests of HSE06 on 19 crystals without moments, the electronic permittivity was typically 2% from the measured one, and at worst 35% too low."}, "notes": ["HSE06, or a U, can also open a gap in a crystal that is really a metal, and an insulator's response then doesn't apply to it.", "The structure's stability wasn't tested in HSE06.", "The remaining notes are on the crystal's structure and ground state.", "The ground state's two gaps alone don't show whether spin–orbit coupling has inverted the bands."], "caution": "Some of these results are doubtful; see the notes after them.", "values": {"electronic_permittivity": null, "refractive_index": null, "principal_refractive_indices": null, "birefringence": null, "reflectance_below_the_gap": null, "electronic_polarisability_Å3_per_formula_unit": null, "electronic_permittivity_tensor": null, "born_charges_e": null}, "structure": {"cell": {"a": 7.127, "b": 9.913, "c": 3.132}, "sites": [["Zn", "2a", 0, 0, 0], ["Pd", "4f", 0.25, 0.25, 0.5], ["Pt", "2b", 0.5, 0, 0], ["O", "4j", 0, 0.1492, 0.5], ["O", "8p", 0.2079, 0.3733, 0]], "relaxed_in": "r²SCAN", "starting_structure": "a calculated one from the Open Quantum Materials Database"}, "ground_state": {"method": "r²SCAN", "program": "dft", "energy_above_hull_meV_per_atom": 37, "magnetic_order": "none"}, "notes_on_the_results": {"notes": ["The numbers that follow are only as calculated, and are too unsure to count as results. In HSE06 the least direct gap is under our limit of 0.3 eV, below which the response to a field may not be converged.", "Electronic permittivity ε∞, with the ions held: 10.86 along a, 10.67 along b and 18.49 along c, with a mean of 13.34. Well below the gap and above the vibrations, the mean gives a refractive index of 3.653, and the birefringence is 1.033.", "Born charges in e, as means over directions: Zn +2.56 (principal values +1.80, +2.18 and +3.69), Pd +3.66 (principal values +0.98, +3.63 and +6.36), Pt −0.14 (principal values −1.59, −0.29 and +1.45), O1 −1.83 (principal values −3.27, −1.42 and −0.79), O2 −1.52 (principal values −2.93, −1.27 and −0.35).", "The crystal has no gap in r²SCAN, and a separate run found one of 0.23 eV in HSE06. Band gap in HSE06, with spin–orbit coupling: 0.06 eV, against 0.23 eV without it.", "Where the gap without exact exchange is narrow or closed, as it is here, HSE06's electronic permittivity can be far off.", "The remaining notes are on the crystal's structure and ground state.", "The ground state's bands, in r²SCAN, touch or overlap only slightly, and that functional can close a real gap."]}, "run_times": {"this_property": ["HSE06 single point (10 atoms, 72 k-points): 7 s on 16 vCPUs (AMD EPYC).", "HSE06 DFPT permittivity and Born charges with their ground state (10 atoms, 72 k-points, 1,800-point non-uniform k-mesh for the field's response in a reduced basis, 45-point k-mesh for the exact exchange in that response): 12 min on 32 vCPUs (AMD EPYC).", "Together these used 6.7 vCPU-hours."]}}